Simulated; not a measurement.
{"formula": "Co2ZnGa", "space_group": "I4/mmm", "property": "surface energy and work function", "of": {"face": "(1 1 2)", "termination": "Co2ZnGa, with Co2ZnGa at 2.04 Å beneath it as cut"}, "method": {"name": "r²SCAN on a slab", "program": "dft", "known_error": "In our r²SCAN tests on four faces of Fe and Ni, work functions were 0.25 to 1.0 eV too low, and Fe's mean surface energy matched measurement; other magnets' are untested."}, "notes": ["The slab was started in the crystal's magnetic order, and no other was tried at the face.", "The surface stress is rough: in our test on one face of a metal, it went from 0.8 to 1.9 N/m with the mesh and the thickness.", "The moments are sizes, for each element's outermost atoms, however deep those lie. Each is within a sphere whose radius is about 0.4 of its atom's shortest bond, so a change in that bond at the face changes the value by that alone.", "The cut breaks 17.4 Co–Ga (2.48 Å), 17.4 Co–Zn (2.48 Å), 8.7 Co–Co (2.81 Å) and 8.7 Zn–Ga (2.81 Å) bonds per nm², for the two new faces together.", "The slab is bare and stoichiometric. A learned potential (PET-OMat) chose its cut and starting positions, from which r²SCAN relaxed it. A reconstruction may have been missed, and no other thickness was tried.", "The remaining notes are on the crystal's structure and ground state.", "r²SCAN puts the magnetic metals Cr, Fe and Co too low in energy beside many of their compounds, so one that has been made can seem unstable, most of all where that element is among its competing phases.", "r²SCAN can give a metal moments that are too large, or that the real one lacks, and can choose the wrong order."], "caution": "Some of these results are doubtful; see the notes after them.", "values": {"surface_energy_J_per_m2": 1.64, "work_function_eV": 4.53, "tensile_surface_stress_averaged_over_directions_N_per_m": 2.1, "outer_atoms_move_out_from_slab_middle_A": {"Zn": 0.18, "Ga": 0.17, "Co": -0.07}, "moment_within_spheres_of_topmost_atoms_μB": {"Co": 1.62}, "their_moment_within_spheres_in_the_crystal_μB": {"Co": 1.16}}, "structure": {"cell": {"a": 3.971, "c": 5.958}, "sites": [["Co", "4d", 0, 0.5, 0.25], ["Zn", "2a", 0, 0, 0], ["Ga", "2b", 0, 0, 0.5]], "relaxed_in": "r²SCAN", "starting_structure": "a calculated one from the Open Quantum Materials Database", "slab": {"atoms": 48, "thickness_A": 12.3, "surface_cell": {"a": 5.62, "b": 8.19, "gamma": 90.0}}}, "ground_state": {"method": "r²SCAN", "program": "dft", "energy_above_hull_meV_per_atom": 49, "magnetic_order": "antiferromagnetic"}, "notes_on_the_results": {"notes": ["The crystal itself has a stress across the face that comes to 0.4 N/m, so the surface stress may be off by about as much.", "The remaining notes are on the crystal's structure and ground state.", "The crystal's relaxation began in space group Fm-3m with 4 atoms in the primitive cell, and didn't keep that symmetry.", "Against the structure on which the magnetic orders were first compared, the lowest one's relaxation strains the crystal by up to 4.9%."]}, "run_times": {"this_property": ["The learned potential PET-OMat, first guess at the structure, which DFT may not use (8 atoms): 9 s on 4 vCPUs (Intel Xeon).", "The learned potential PET-OMat, screening and relaxations of candidate slabs, 3 runs (at most 96 atoms): from 24 s (1 face) to 2.5 min (14 faces) on 16 vCPUs, summing to 3.6 min.", "r²SCAN relaxation in a fixed cell, 6 runs (spin-polarised, cell with vacuum): from 58 s (16 atoms, 100 k-points, 5 steps) to 10 min (64 atoms, 30 k-points, 5 steps) on 16 vCPUs, summing to 32 min.", "r²SCAN single point, 11 runs (spin-polarised): from 10 s (8 atoms, 2,156 k-points) to 9.4 min (64 atoms, 56 k-points, cell with vacuum) on 16 vCPUs, summing to 23 min.", "Together these used 15 vCPU-hours.", "These runs were for 6 cuts of its faces together."]}}